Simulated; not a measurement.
{"material": "amorphous Hf₀.₈La₀.₂O₁.₃₈N₀.₃₅ on 4H-SiC", "family": "amorphous insulators on GaN and silicon carbide", "design": {"channel": "4H-SiC", "host": "Hf", "guest": "La", "share": 0.2, "nitrogen": 0.2}, "what": "one periodic stack of amorphous Hf₀.₈La₀.₂O₁.₃₈N₀.₃₅ and 4H-SiC(0001), with two interfaces", "formula": "Hf28La7C120H24N15O56Si120", "method": "Quenched from the melt with the learned potential PET-MAD, and partly relaxed in r²SCAN with the channel's inner planes held. The barriers use this stack's line-up, HSE06 edges for the channel, and dielectric-dependent PBE0 edges for the vibrating glass. The channel is two mirrored halves, whose backs are capped with hydrogen and face each other across a gap.", "check_against_measurements": {"summary": "Barriers for holes were compared with 18 photoemission values from three groups, mostly of simple oxides on GaN. A change of insulator within one group's values was 0.63 eV off, against 1.03 eV for predicting no change, but among the metal oxides alone it was hardly better than predicting no change. Barriers for electrons failed the same check (1.6 eV off, no better than no change), and oxynitrides, the interface's own dipole and the other properties are unchecked.", "properties": {"barrier for holes": {"bar": "missed, with an error in a change of 0.63 eV, where 0.5 was allowed and predicting no change gives 1.03", "least_change_taken_as_resolved": "0.65 eV"}}, "failed": {"barrier for electrons": "an error in a change of 1.63 eV, against a bar of 0.50 and 1.60 for predicting no change"}}, "known_limit": "Against 12 measured cases on GaN and SiC, ten of this method's conduction edges were within about 0.8 eV, as often high as low. MgO's was about 3 eV too low, and that of an oxide of Al and Ti 1.5 eV too high. So a change in the barrier for electrons between insulators was no better than predicting none.", "caveats": ["By our own rule, a cell is partly crystallised if its cations' strongest Bragg peak is over half a perfect crystal's. Glassy ones have 0.15 to 0.4 of it, and some lie between.", "The hybrid's gaps of these glasses can miss those of real films by about 2 eV either way. Silica's is 9.9 eV against a measured 8.9 (Afanas'ev and Stesmans, 2000), and MgO's barriers on GaN are 2.3 eV for holes and 0.1 for electrons, against a measured 1.2 and 2.8 (Supardan and colleagues, 2019)."], "against_photoemission": "This very pair wasn't compared. In the check's HfO₂ on 4H-SiC, the insulator's conduction edge over the channel's valence edge is 0.23 eV above one group's measured value, and the barrier for holes is 0.57 eV above one group's measured value. Nitrogen moves the valence edge, and this design may miss by another amount.", "quench_ps": 13.8, "partly_crystallised": false, "strongest_bragg_peak_of_the_cations": 0.301, "barriers_ev": {"electrons": 0.555, "holes": 0.96}, "r2scan_gap_at_one_k_point_ev": 1.213, "largest_force_left_ev_angstrom": 0.027, "structure_from_learned_potential": {"lattice_angstrom": [[9.228, 5.328, 0.0], [-9.228, 5.328, 0.0], [0.0, 0.0, 44.59]], "sites_fractional": [["Si", 0.9993, 0.4998, 0.6149], ["Si", 0.1671, 0.8348, 0.6149], ["Si", 0.0027, 0.0007, 0.616], ["Si", 0.1663, 0.3335, 0.6147], ["Si", 0.3298, 0.6677, 0.6136], ["Si", 0.3334, 0.1665, 0.6156], ["Si", 0.4984, 0.5013, 0.614], ["Si", 0.6642, 0.8342, 0.6158], ["Si", 0.5015, 0.0006, 0.6162], ["Si", 0.6676, 0.3341, 0.6144], ["Si", 0.8317, 0.6643, 0.6163], ["Si", 0.8336, 0.167, 0.6154], ["C", 0.1643, 0.668, 0.6005], ["C", 0.3342, 0.0004, 0.6016], ["C", 0.1677, 0.1666, 0.6009], ["C", 0.3325, 0.5007, 0.6005], ["C", 0.4992, 0.8344, 0.6006], ["C", 0.4996, 0.3338, 0.6015], ["C", 0.6667, 0.6676, 0.6013], ["C", 0.8342, 0.9999, 0.6016], ["C", 0.6667, 0.1672, 0.6011], ["C", 0.8326, 0.5001, 0.6006], ["C", 0.9992, 0.8325, 0.6016], ["C", 0.9997, 0.3335, 0.6006], ["Si", 0.166, 0.6672, 0.5581], ["Si", 0.3334, 0.9999, 0.5586], ["Si", 0.1666, 0.1663, 0.5584], ["Si", 0.3332, 0.5001, 0.5581], ["Si", 0.5001, 0.8339, 0.5583], ["Si", 0.4998, 0.3334, 0.5584], ["Si", 0.6669, 0.6671, 0.5585], ["Si", 0.8336, 1.0, 0.5587], ["Si", 0.6668, 0.1667, 0.5585], ["Si", 0.8331, 0.5, 0.5583], ["Si", 0.9996, 0.8331, 0.5586], ["Si", 0.9997, 0.3331, 0.5583], ["C", 0.1667, 0.5, 0.5441], ["C", 0.3333, 0.8333, 0.5441], ["C", 0.1667, 1.0, 0.5441], ["C", 0.3333, 0.3333, 0.5441], ["C", 0.5, 0.6667, 0.5441], ["C", 0.5, 0.1667, 0.5441], ["C", 0.6667, 0.5, 0.5441], ["C", 0.8333, 0.8333, 0.5441], ["C", 0.6667, 1.0, 0.5441], ["C", 0.8333, 0.3333, 0.5441], ["C", 0.0, 0.6667, 0.5441], ["C", 0.0, 0.1667, 0.5441], ["Si", 0.1667, 0.5, 0.5016], ["Si", 0.3333, 0.8333, 0.5016], ["Si", 0.1667, 1.0, 0.5016], ["Si", 0.3333, 0.3333, 0.5016], ["Si", 0.5, 0.6667, 0.5016], ["Si", 0.5, 0.1667, 0.5016], ["Si", 0.6667, 0.5, 0.5016], ["Si", 0.8333, 0.8333, 0.5016], ["Si", 0.6667, 1.0, 0.5016], ["Si", 0.8333, 0.3333, 0.5016], ["Si", 0.0, 0.6667, 0.5016], ["Si", 0.0, 0.1667, 0.5016], ["C", 0.1667, 0.6667, 0.4875], ["C", 0.3333, 0.0, 0.4875], ["C", 0.1667, 0.1667, 0.4875], ["C", 0.3333, 0.5, 0.4875], ["C", 0.5, 0.8333, 0.4875], ["C", 0.5, 0.3333, 0.4875], ["C", 0.6667, 0.6667, 0.4875], ["C", 0.8333, 0.0, 0.4875], ["C", 0.6667, 0.1667, 0.4875], ["C", 0.8333, 0.5, 0.4875], ["C", 0.0, 0.8333, 0.4875], ["C", 0.0, 0.3333, 0.4875], ["Si", 0.1667, 0.6667, 0.4452], ["Si", 0.3333, 0.0, 0.4452], ["Si", 0.1667, 0.1667, 0.4452], ["Si", 0.3333, 0.5, 0.4452], ["Si", 0.5, 0.8333, 0.4452], ["Si", 0.5, 0.3333, 0.4452], ["Si", 0.6667, 0.6667, 0.4452], ["Si", 0.8333, 0.0, 0.4452], ["Si", 0.6667, 0.1667, 0.4452], ["Si", 0.8333, 0.5, 0.4452], ["Si", 0.0, 0.8333, 0.4452], ["Si", 0.0, 0.3333, 0.4452], ["C", 1.0, 0.5, 0.4312], ["C", 0.1667, 0.8333, 0.4312], ["C", 0.0, 0.0, 0.4312], ["C", 0.1667, 0.3333, 0.4312], ["C", 0.3333, 0.6667, 0.4312], ["C", 0.3333, 0.1667, 0.4312], ["C", 0.5, 0.5, 0.4312], ["C", 0.6667, 0.8333, 0.4312], ["C", 0.5, 1.0, 0.4312], ["C", 0.6667, 0.3333, 0.4312], ["C", 0.8333, 0.6667, 0.4312], ["C", 0.8333, 0.1667, 0.4312], ["Si", 1.0, 0.5, 0.3887], ["Si", 0.1667, 0.8333, 0.3887], ["Si", 0.0, 0.0, 0.3887], ["Si", 0.1667, 0.3333, 0.3887], ["Si", 0.3333, 0.6667, 0.3887], ["Si", 0.3333, 0.1667, 0.3887], ["Si", 0.5, 0.5, 0.3887], ["Si", 0.6667, 0.8333, 0.3887], ["Si", 0.5, 1.0, 0.3887], ["Si", 0.6667, 0.3333, 0.3887], ["Si", 0.8333, 0.6667, 0.3887], ["Si", 0.8333, 0.1667, 0.3887], ["C", 0.1667, 0.6667, 0.3746], ["C", 0.3333, 0.0, 0.3746], ["C", 0.1667, 0.1667, 0.3746], ["C", 0.3333, 0.5, 0.3746], ["C", 0.5, 0.8333, 0.3746], ["C", 0.5, 0.3333, 0.3746], ["C", 0.6667, 0.6667, 0.3746], ["C", 0.8333, 0.0, 0.3746], ["C", 0.6667, 0.1667, 0.3746], ["C", 0.8333, 0.5, 0.3746], ["C", 0.0, 0.8333, 0.3746], ["C", 0.0, 0.3333, 0.3746], ["H", 0.1667, 0.6667, 0.3506], ["H", 0.3333, 0.0, 0.3506], ["H", 0.1667, 0.1667, 0.3506], ["H", 0.3333, 0.5, 0.3506], ["H", 0.5, 0.8333, 0.3506], ["H", 0.5, 0.3333, 0.3506], ["H", 0.6667, 0.6667, 0.3506], ["H", 0.8333, 0.0, 0.3506], ["H", 0.6667, 0.1667, 0.3506], ["H", 0.8333, 0.5, 0.3506], ["H", 0.0, 0.8333, 0.3506], ["H", 0.0, 0.3333, 0.3506], ["Si", 0.9966, 0.5025, 0.9997], ["Si", 0.1707, 0.8341, 0.0005], ["Si", 0.9942, 0.0001, 0.9997], ["Si", 0.1671, 0.3412, 0.999], ["Si", 0.3303, 0.6671, 0.9993], ["Si", 0.3327, 0.169, 0.0079], ["Si", 0.4963, 0.5034, 0.9983], ["Si", 0.6641, 0.8362, 0.9997], ["Si", 0.5035, 0.0076, 0.0005], ["Si", 0.6684, 0.3369, 0.9985], ["Si", 0.834, 0.6706, 0.9999], ["Si", 0.8323, 0.1679, 0.9997], ["C", 0.1639, 0.6662, 0.0144], ["C", 0.3353, 0.0033, 0.015], ["C", 0.1647, 0.1697, 0.0127], ["C", 0.3326, 0.502, 0.0143], ["C", 0.4976, 0.8372, 0.0137], ["C", 0.501, 0.3369, 0.0129], ["C", 0.6648, 0.6682, 0.0131], ["C", 0.8314, 0.0022, 0.0145], ["C", 0.6685, 0.172, 0.0138], ["C", 0.8308, 0.5019, 0.014], ["C", 0.0025, 0.8373, 0.0136], ["C", 0.9987, 0.3351, 0.0135], ["Si", 0.1657, 0.6658, 0.0564], ["Si", 0.3338, 0.9998, 0.0576], ["Si", 0.1657, 0.1673, 0.0569], ["Si", 0.3332, 0.5009, 0.0563], ["Si", 0.4998, 0.8339, 0.0562], ["Si", 0.5013, 0.335, 0.0568], ["Si", 0.666, 0.6671, 0.0559], ["Si", 0.8326, 0.0001, 0.0565], ["Si", 0.6677, 0.1678, 0.0564], ["Si", 0.833, 0.5002, 0.0563], ["Si", 0.9999, 0.8334, 0.0562], ["Si", 0.9999, 0.3341, 0.0561], ["C", 0.1667, 0.5, 0.0705], ["C", 0.3333, 0.8333, 0.0705], ["C", 0.1667, 1.0, 0.0705], ["C", 0.3333, 0.3333, 0.0705], ["C", 0.5, 0.6667, 0.0705], ["C", 0.5, 0.1667, 0.0705], ["C", 0.6667, 0.5, 0.0705], ["C", 0.8333, 0.8333, 0.0705], ["C", 0.6667, 1.0, 0.0705], ["C", 0.8333, 0.3333, 0.0705], ["C", 0.0, 0.6667, 0.0705], ["C", 0.0, 0.1667, 0.0705], ["Si", 0.1667, 0.5, 0.1129], ["Si", 0.3333, 0.8333, 0.1129], ["Si", 0.1667, 1.0, 0.1129], ["Si", 0.3333, 0.3333, 0.1129], ["Si", 0.5, 0.6667, 0.1129], ["Si", 0.5, 0.1667, 0.1129], ["Si", 0.6667, 0.5, 0.1129], ["Si", 0.8333, 0.8333, 0.1129], ["Si", 0.6667, 1.0, 0.1129], ["Si", 0.8333, 0.3333, 0.1129], ["Si", 0.0, 0.6667, 0.1129], ["Si", 0.0, 0.1667, 0.1129], ["C", 0.1667, 0.6667, 0.1271], ["C", 0.3333, 0.0, 0.1271], ["C", 0.1667, 0.1667, 0.1271], ["C", 0.3333, 0.5, 0.1271], ["C", 0.5, 0.8333, 0.1271], ["C", 0.5, 0.3333, 0.1271], ["C", 0.6667, 0.6667, 0.1271], ["C", 0.8333, 0.0, 0.1271], ["C", 0.6667, 0.1667, 0.1271], ["C", 0.8333, 0.5, 0.1271], ["C", 0.0, 0.8333, 0.1271], ["C", 0.0, 0.3333, 0.1271], ["Si", 0.1667, 0.6667, 0.1694], ["Si", 0.3333, 0.0, 0.1694], ["Si", 0.1667, 0.1667, 0.1694], ["Si", 0.3333, 0.5, 0.1694], ["Si", 0.5, 0.8333, 0.1694], ["Si", 0.5, 0.3333, 0.1694], ["Si", 0.6667, 0.6667, 0.1694], ["Si", 0.8333, 0.0, 0.1694], ["Si", 0.6667, 0.1667, 0.1694], ["Si", 0.8333, 0.5, 0.1694], ["Si", 0.0, 0.8333, 0.1694], ["Si", 0.0, 0.3333, 0.1694], ["C", 1.0, 0.5, 0.1834], ["C", 0.1667, 0.8333, 0.1834], ["C", 0.0, 0.0, 0.1834], ["C", 0.1667, 0.3333, 0.1834], ["C", 0.3333, 0.6667, 0.1834], ["C", 0.3333, 0.1667, 0.1834], ["C", 0.5, 0.5, 0.1834], ["C", 0.6667, 0.8333, 0.1834], ["C", 0.5, 1.0, 0.1834], ["C", 0.6667, 0.3333, 0.1834], ["C", 0.8333, 0.6667, 0.1834], ["C", 0.8333, 0.1667, 0.1834], ["Si", 1.0, 0.5, 0.2259], ["Si", 0.1667, 0.8333, 0.2259], ["Si", 0.0, 0.0, 0.2259], ["Si", 0.1667, 0.3333, 0.2259], ["Si", 0.3333, 0.6667, 0.2259], ["Si", 0.3333, 0.1667, 0.2259], ["Si", 0.5, 0.5, 0.2259], ["Si", 0.6667, 0.8333, 0.2259], ["Si", 0.5, 1.0, 0.2259], ["Si", 0.6667, 0.3333, 0.2259], ["Si", 0.8333, 0.6667, 0.2259], ["Si", 0.8333, 0.1667, 0.2259], ["C", 0.1667, 0.6667, 0.24], ["C", 0.3333, 0.0, 0.24], ["C", 0.1667, 0.1667, 0.24], ["C", 0.3333, 0.5, 0.24], ["C", 0.5, 0.8333, 0.24], ["C", 0.5, 0.3333, 0.24], ["C", 0.6667, 0.6667, 0.24], ["C", 0.8333, 0.0, 0.24], ["C", 0.6667, 0.1667, 0.24], ["C", 0.8333, 0.5, 0.24], ["C", 0.0, 0.8333, 0.24], ["C", 0.0, 0.3333, 0.24], ["H", 0.1667, 0.6667, 0.264], ["H", 0.3333, 0.0, 0.264], ["H", 0.1667, 0.1667, 0.264], ["H", 0.3333, 0.5, 0.264], ["H", 0.5, 0.8333, 0.264], ["H", 0.5, 0.3333, 0.264], ["H", 0.6667, 0.6667, 0.264], ["H", 0.8333, 0.0, 0.264], ["H", 0.6667, 0.1667, 0.264], ["H", 0.8333, 0.5, 0.264], ["H", 0.0, 0.8333, 0.264], ["H", 0.0, 0.3333, 0.264], ["O", 0.2002, 0.1068, 0.8897], ["O", 0.1619, 0.594, 0.8124], ["O", 0.5078, 0.8255, 0.7073], ["N", 0.6392, 0.9963, 0.9114], ["O", 0.1238, 0.666, 0.7176], ["O", 0.7132, 0.1841, 0.7748], ["O", 0.6684, 0.338, 0.9615], ["O", 0.3203, 0.6642, 0.6502], ["La", 0.9593, 0.0273, 0.7493], ["La", 0.8666, 0.748, 0.8638], ["O", 0.9914, 0.3275, 0.7054], ["Hf", 0.3408, 0.2207, 0.7392], ["O", 0.2099, 0.1098, 0.7756], ["N", 0.3724, 0.6648, 0.8529], ["O", 0.3619, 0.53, 0.7115], ["Hf", 0.0209, 0.1825, 0.6798], ["Hf", 0.481, 0.5506, 0.8552], ["O", 0.4607, 0.7116, 0.9101], ["Hf", 0.6353, 0.1766, 0.9262], ["O", 0.0737, 0.286, 0.8441], ["O", 0.8289, 0.1663, 0.9622], ["Hf", 0.5509, 0.8506, 0.871], ["O", 0.1645, 0.8396, 0.6537], ["O", 0.705, 0.5291, 0.8966], ["La", 0.1613, 0.4636, 0.74], ["Hf", 0.1584, 0.2273, 0.8087], ["N", 0.8326, 0.1684, 0.6544], ["Hf", 0.9919, 0.345, 0.9335], ["O", 0.8209, 0.5022, 0.7061], ["Hf", 0.5219, 0.4323, 0.7954], ["Hf", 0.4591, 0.6593, 0.6772], ["O", 0.0431, 0.2661, 0.779], ["Hf", 0.8266, 0.8372, 0.679], ["O", 0.3105, 0.0126, 0.7214], ["O", 0.6708, 0.3416, 0.6524], ["Hf", 0.6501, 0.0035, 0.684], ["O", 0.2048, 0.8488, 0.9651], ["Hf", 0.7071, 0.3804, 0.8672], ["Hf", 0.3738, 0.7213, 0.8083], ["O", 0.3801, 0.1014, 0.8287], ["Hf", 0.196, 0.0217, 0.6819], ["O", 0.4982, 0.5044, 0.6521], ["O", 0.4798, 0.4918, 0.9622], ["Hf", 0.8991, 0.6665, 0.7465], ["O", 0.9944, 0.6807, 0.9077], ["La", 0.9301, 0.3849, 0.8083], ["Hf", 0.5496, 0.1002, 0.805], ["Hf", 0.6359, 0.4769, 0.6805], ["O", 0.3408, 0.6972, 0.7604], ["O", 0.9794, 0.4932, 0.9628], ["Hf", 0.4177, 0.8458, 0.935], ["N", 0.6559, 0.8333, 0.6547], ["O", 0.9034, 0.5197, 0.851], ["O", 0.8113, 0.7918, 0.7573], ["O", 0.5115, 0.0036, 0.6527], ["O", 0.8445, 0.6736, 0.9636], ["O", 0.6866, 0.191, 0.7091], ["Hf", 0.8433, 0.3357, 0.6781], ["O", 0.5072, 0.0277, 0.9635], ["N", 0.3153, 0.8863, 0.901], ["N", 0.1572, 0.4538, 0.9059], ["O", 0.6877, 0.5176, 0.7648], ["La", 0.1468, 0.6356, 0.8714], ["La", 0.5567, 0.683, 0.7469], ["O", 0.3508, 0.3581, 0.8273], ["Hf", 0.155, 0.2782, 0.8836], ["O", 0.5078, 0.2433, 0.7746], ["N", 0.996, 0.5046, 0.6532], ["O", 0.1538, 0.8563, 0.8481], ["O", 0.3763, 0.4205, 0.8911], ["Hf", 0.6941, 0.3199, 0.745], ["O", 0.1641, 0.3507, 0.9623], ["O", 0.5377, 0.9274, 0.8279], ["N", 0.8288, 0.6575, 0.6554], ["Hf", 0.3275, 0.0418, 0.8724], ["O", 0.898, 0.4686, 0.7604], ["Hf", 0.8095, 0.9795, 0.9317], ["O", 0.1635, 0.3271, 0.6511], ["O", 0.3321, 0.1581, 0.6527], ["O", 0.9811, 0.1676, 0.9121], ["N", 0.8354, 0.0034, 0.705], ["O", 0.6269, 0.4784, 0.837], ["La", 0.094, 0.9095, 0.9292], ["O", 0.9832, 0.0033, 0.9634], ["O", 0.5284, 0.1994, 0.8909], ["O", 0.5032, 0.6227, 0.8017], ["Hf", 0.8261, 0.534, 0.9309], ["O", 0.361, 0.3926, 0.7642], ["N", 0.6578, 0.7517, 0.8623], ["Hf", 0.2562, 0.8285, 0.7456], ["O", 0.6936, 0.2406, 0.8345], ["O", 0.6544, 0.6548, 0.7015], ["Hf", 0.0138, 0.6667, 0.6783], ["O", 0.0525, 0.0201, 0.8217], ["O", 0.9864, 0.8193, 0.7074], ["Hf", 0.3513, 0.5245, 0.9326], ["O", 0.8737, 0.8676, 0.9081], ["N", 0.0135, 0.0019, 0.6555], ["O", 0.6676, 0.8495, 0.9636], ["N", 0.3281, 0.6636, 0.9617], ["O", 0.532, 0.3379, 0.716], ["N", 0.1656, 0.1629, 0.711], ["Hf", 0.1808, 0.9411, 0.8059], ["N", 0.819, 0.3485, 0.9098], ["O", 0.3593, 0.9178, 0.7873], ["N", 0.0802, 0.7955, 0.7708]]}, "structure_after_r2scan": {"lattice_angstrom": [[9.228, 5.328, 0.0], [-9.228, 5.328, 0.0], [0.0, 0.0, 44.59]], "sites_fractional": [["Si", 0.9995, 0.4976, 0.6143], ["Si", 0.1674, 0.8327, 0.6142], ["Si", 0.0033, 0.9988, 0.6157], ["Si", 0.1667, 0.3314, 0.6142], ["Si", 0.3305, 0.6657, 0.6132], ["Si", 0.3334, 0.1643, 0.6151], ["Si", 0.4989, 0.499, 0.6137], ["Si", 0.6644, 0.8323, 0.6156], ["Si", 0.5018, 0.9986, 0.6159], ["Si", 0.6679, 0.3319, 0.614], ["Si", 0.832, 0.6621, 0.6158], ["Si", 0.8342, 0.165, 0.6152], ["C", 0.1652, 0.6663, 0.6002], ["C", 0.3347, 0.9986, 0.6013], ["C", 0.1681, 0.165, 0.6006], ["C", 0.3329, 0.4988, 0.6003], ["C", 0.4993, 0.8325, 0.6004], ["C", 0.4999, 0.3318, 0.6013], ["C", 0.6666, 0.6657, 0.6011], ["C", 0.8345, 0.9981, 0.6015], ["C", 0.667, 0.1654, 0.6009], ["C", 0.8326, 0.4979, 0.6002], ["C", 0.9997, 0.8308, 0.6012], ["C", 0.0003, 0.3317, 0.6003], ["Si", 0.1661, 0.6667, 0.558], ["Si", 0.3335, 0.9995, 0.5585], ["Si", 0.1665, 0.1659, 0.5584], ["Si", 0.3333, 0.4997, 0.558], ["Si", 0.5002, 0.8335, 0.5583], ["Si", 0.4998, 0.3329, 0.5583], ["Si", 0.6669, 0.6668, 0.5585], ["Si", 0.8337, 0.9996, 0.5588], ["Si", 0.6669, 0.1664, 0.5585], ["Si", 0.8331, 0.4997, 0.5582], ["Si", 0.9996, 0.8327, 0.5586], ["Si", 0.9996, 0.3328, 0.5583], ["C", 0.1667, 0.5, 0.5441], ["C", 0.3333, 0.8333, 0.5441], ["C", 0.1667, 1.0, 0.5441], ["C", 0.3333, 0.3333, 0.5441], ["C", 0.5, 0.6667, 0.5441], ["C", 0.5, 0.1667, 0.5441], ["C", 0.6667, 0.5, 0.5441], ["C", 0.8333, 0.8333, 0.5441], ["C", 0.6667, 1.0, 0.5441], ["C", 0.8333, 0.3333, 0.5441], ["C", 0.0, 0.6667, 0.5441], ["C", 0.0, 0.1667, 0.5441], ["Si", 0.1667, 0.5, 0.5016], ["Si", 0.3333, 0.8333, 0.5016], ["Si", 0.1667, 1.0, 0.5016], ["Si", 0.3333, 0.3333, 0.5016], ["Si", 0.5, 0.6667, 0.5016], ["Si", 0.5, 0.1667, 0.5016], ["Si", 0.6667, 0.5, 0.5016], ["Si", 0.8333, 0.8333, 0.5016], ["Si", 0.6667, 1.0, 0.5016], ["Si", 0.8333, 0.3333, 0.5016], ["Si", 0.0, 0.6667, 0.5016], ["Si", 0.0, 0.1667, 0.5016], ["C", 0.1667, 0.6667, 0.4875], ["C", 0.3333, 0.0, 0.4875], ["C", 0.1667, 0.1667, 0.4875], ["C", 0.3333, 0.5, 0.4875], ["C", 0.5, 0.8333, 0.4875], ["C", 0.5, 0.3333, 0.4875], ["C", 0.6667, 0.6667, 0.4875], ["C", 0.8333, 0.0, 0.4875], ["C", 0.6667, 0.1667, 0.4875], ["C", 0.8333, 0.5, 0.4875], ["C", 0.0, 0.8333, 0.4875], ["C", 0.0, 0.3333, 0.4875], ["Si", 0.1667, 0.6667, 0.4452], ["Si", 0.3333, 0.0, 0.4452], ["Si", 0.1667, 0.1667, 0.4452], ["Si", 0.3333, 0.5, 0.4452], ["Si", 0.5, 0.8333, 0.4452], ["Si", 0.5, 0.3333, 0.4452], ["Si", 0.6667, 0.6667, 0.4452], ["Si", 0.8333, 0.0, 0.4452], ["Si", 0.6667, 0.1667, 0.4452], ["Si", 0.8333, 0.5, 0.4452], ["Si", 0.0, 0.8333, 0.4452], ["Si", 0.0, 0.3333, 0.4452], ["C", 1.0, 0.5, 0.4312], ["C", 0.1667, 0.8333, 0.4312], ["C", 0.0, 0.0, 0.4312], ["C", 0.1667, 0.3333, 0.4312], ["C", 0.3333, 0.6667, 0.4312], ["C", 0.3333, 0.1667, 0.4312], ["C", 0.5, 0.5, 0.4312], ["C", 0.6667, 0.8333, 0.4312], ["C", 0.5, 1.0, 0.4312], ["C", 0.6667, 0.3333, 0.4312], ["C", 0.8333, 0.6667, 0.4312], ["C", 0.8333, 0.1667, 0.4312], ["Si", 1.0, 0.5, 0.3887], ["Si", 0.1667, 0.8333, 0.3887], ["Si", 0.0, 0.0, 0.3887], ["Si", 0.1667, 0.3333, 0.3887], ["Si", 0.3333, 0.6667, 0.3887], ["Si", 0.3333, 0.1667, 0.3887], ["Si", 0.5, 0.5, 0.3887], ["Si", 0.6667, 0.8333, 0.3887], ["Si", 0.5, 1.0, 0.3887], ["Si", 0.6667, 0.3333, 0.3887], ["Si", 0.8333, 0.6667, 0.3887], ["Si", 0.8333, 0.1667, 0.3887], ["C", 0.1667, 0.6667, 0.3746], ["C", 0.3333, 0.0, 0.3746], ["C", 0.1667, 0.1667, 0.3746], ["C", 0.3333, 0.5, 0.3746], ["C", 0.5, 0.8333, 0.3746], ["C", 0.5, 0.3333, 0.3746], ["C", 0.6667, 0.6667, 0.3746], ["C", 0.8333, 0.0, 0.3746], ["C", 0.6667, 0.1667, 0.3746], ["C", 0.8333, 0.5, 0.3746], ["C", 0.0, 0.8333, 0.3746], ["C", 0.0, 0.3333, 0.3746], ["H", 0.1667, 0.6667, 0.3506], ["H", 0.3333, 0.0, 0.3506], ["H", 0.1667, 0.1667, 0.3506], ["H", 0.3333, 0.5, 0.3506], ["H", 0.5, 0.8333, 0.3506], ["H", 0.5, 0.3333, 0.3506], ["H", 0.6667, 0.6667, 0.3506], ["H", 0.8333, 0.0, 0.3506], ["H", 0.6667, 0.1667, 0.3506], ["H", 0.8333, 0.5, 0.3506], ["H", 0.0, 0.8333, 0.3506], ["H", 0.0, 0.3333, 0.3506], ["Si", 0.997, 0.5012, 0.9993], ["Si", 0.1705, 0.833, 0.0005], ["Si", 0.9946, 0.9979, 0.9995], ["Si", 0.1678, 0.3392, 0.999], ["Si", 0.3305, 0.6651, 0.9987], ["Si", 0.3331, 0.1678, 0.0079], ["Si", 0.4965, 0.5006, 0.9983], ["Si", 0.6638, 0.8342, 0.9994], ["Si", 0.5032, 0.0056, 0.0001], ["Si", 0.6682, 0.3348, 0.9983], ["Si", 0.8343, 0.6689, 0.9993], ["Si", 0.832, 0.1658, 0.9993], ["C", 0.1644, 0.6648, 0.0141], ["C", 0.3356, 0.0023, 0.015], ["C", 0.1646, 0.1679, 0.0129], ["C", 0.3331, 0.5005, 0.0143], ["C", 0.4977, 0.8355, 0.0135], ["C", 0.5015, 0.3353, 0.0132], ["C", 0.6652, 0.6668, 0.0128], ["C", 0.8315, 0.0005, 0.0142], ["C", 0.6684, 0.1701, 0.0136], ["C", 0.8311, 0.5007, 0.0137], ["C", 0.002, 0.8353, 0.0136], ["C", 0.9988, 0.3337, 0.0132], ["Si", 0.1656, 0.6654, 0.0562], ["Si", 0.3339, 0.9997, 0.0575], ["Si", 0.1657, 0.1669, 0.0569], ["Si", 0.3333, 0.5007, 0.0561], ["Si", 0.4997, 0.8336, 0.0559], ["Si", 0.5012, 0.3344, 0.0568], ["Si", 0.666, 0.6667, 0.0556], ["Si", 0.8325, 0.9997, 0.0562], ["Si", 0.6677, 0.1674, 0.0561], ["Si", 0.8331, 0.4998, 0.056], ["Si", 0.9997, 0.8329, 0.056], ["Si", 0.9999, 0.3338, 0.0559], ["C", 0.1667, 0.5, 0.0705], ["C", 0.3333, 0.8333, 0.0705], ["C", 0.1667, 1.0, 0.0705], ["C", 0.3333, 0.3333, 0.0705], ["C", 0.5, 0.6667, 0.0705], ["C", 0.5, 0.1667, 0.0705], ["C", 0.6667, 0.5, 0.0705], ["C", 0.8333, 0.8333, 0.0705], ["C", 0.6667, 1.0, 0.0705], ["C", 0.8333, 0.3333, 0.0705], ["C", 0.0, 0.6667, 0.0705], ["C", 0.0, 0.1667, 0.0705], ["Si", 0.1667, 0.5, 0.1129], ["Si", 0.3333, 0.8333, 0.1129], ["Si", 0.1667, 1.0, 0.1129], ["Si", 0.3333, 0.3333, 0.1129], ["Si", 0.5, 0.6667, 0.1129], ["Si", 0.5, 0.1667, 0.1129], ["Si", 0.6667, 0.5, 0.1129], ["Si", 0.8333, 0.8333, 0.1129], ["Si", 0.6667, 1.0, 0.1129], ["Si", 0.8333, 0.3333, 0.1129], ["Si", 0.0, 0.6667, 0.1129], ["Si", 0.0, 0.1667, 0.1129], ["C", 0.1667, 0.6667, 0.1271], ["C", 0.3333, 0.0, 0.1271], ["C", 0.1667, 0.1667, 0.1271], ["C", 0.3333, 0.5, 0.1271], ["C", 0.5, 0.8333, 0.1271], ["C", 0.5, 0.3333, 0.1271], ["C", 0.6667, 0.6667, 0.1271], ["C", 0.8333, 0.0, 0.1271], ["C", 0.6667, 0.1667, 0.1271], ["C", 0.8333, 0.5, 0.1271], ["C", 0.0, 0.8333, 0.1271], ["C", 0.0, 0.3333, 0.1271], ["Si", 0.1667, 0.6667, 0.1694], ["Si", 0.3333, 0.0, 0.1694], ["Si", 0.1667, 0.1667, 0.1694], ["Si", 0.3333, 0.5, 0.1694], ["Si", 0.5, 0.8333, 0.1694], ["Si", 0.5, 0.3333, 0.1694], ["Si", 0.6667, 0.6667, 0.1694], ["Si", 0.8333, 0.0, 0.1694], ["Si", 0.6667, 0.1667, 0.1694], ["Si", 0.8333, 0.5, 0.1694], ["Si", 0.0, 0.8333, 0.1694], ["Si", 0.0, 0.3333, 0.1694], ["C", 1.0, 0.5, 0.1834], ["C", 0.1667, 0.8333, 0.1834], ["C", 0.0, 0.0, 0.1834], ["C", 0.1667, 0.3333, 0.1834], ["C", 0.3333, 0.6667, 0.1834], ["C", 0.3333, 0.1667, 0.1834], ["C", 0.5, 0.5, 0.1834], ["C", 0.6667, 0.8333, 0.1834], ["C", 0.5, 1.0, 0.1834], ["C", 0.6667, 0.3333, 0.1834], ["C", 0.8333, 0.6667, 0.1834], ["C", 0.8333, 0.1667, 0.1834], ["Si", 1.0, 0.5, 0.2259], ["Si", 0.1667, 0.8333, 0.2259], ["Si", 0.0, 0.0, 0.2259], ["Si", 0.1667, 0.3333, 0.2259], ["Si", 0.3333, 0.6667, 0.2259], ["Si", 0.3333, 0.1667, 0.2259], ["Si", 0.5, 0.5, 0.2259], ["Si", 0.6667, 0.8333, 0.2259], ["Si", 0.5, 1.0, 0.2259], ["Si", 0.6667, 0.3333, 0.2259], ["Si", 0.8333, 0.6667, 0.2259], ["Si", 0.8333, 0.1667, 0.2259], ["C", 0.1667, 0.6667, 0.24], ["C", 0.3333, 0.0, 0.24], ["C", 0.1667, 0.1667, 0.24], ["C", 0.3333, 0.5, 0.24], ["C", 0.5, 0.8333, 0.24], ["C", 0.5, 0.3333, 0.24], ["C", 0.6667, 0.6667, 0.24], ["C", 0.8333, 0.0, 0.24], ["C", 0.6667, 0.1667, 0.24], ["C", 0.8333, 0.5, 0.24], ["C", 0.0, 0.8333, 0.24], ["C", 0.0, 0.3333, 0.24], ["H", 0.1667, 0.6667, 0.264], ["H", 0.3333, 0.0, 0.264], ["H", 0.1667, 0.1667, 0.264], ["H", 0.3333, 0.5, 0.264], ["H", 0.5, 0.8333, 0.264], ["H", 0.5, 0.3333, 0.264], ["H", 0.6667, 0.6667, 0.264], ["H", 0.8333, 0.0, 0.264], ["H", 0.6667, 0.1667, 0.264], ["H", 0.8333, 0.5, 0.264], ["H", 0.0, 0.8333, 0.264], ["H", 0.0, 0.3333, 0.264], ["O", 0.2016, 0.095, 0.8891], ["O", 0.1663, 0.5805, 0.8117], ["O", 0.5042, 0.8206, 0.7068], ["N", 0.6436, 0.9915, 0.9105], ["O", 0.1225, 0.6619, 0.7176], ["O", 0.714, 0.1732, 0.7744], ["O", 0.668, 0.3346, 0.9612], ["O", 0.3226, 0.6607, 0.6497], ["La", 0.9636, 0.0144, 0.7489], ["La", 0.872, 0.7446, 0.8625], ["O", 0.9967, 0.3269, 0.7045], ["Hf", 0.3442, 0.2133, 0.7387], ["O", 0.2152, 0.1051, 0.776], ["N", 0.3765, 0.6533, 0.8528], ["O", 0.3592, 0.5218, 0.7106], ["Hf", 0.0248, 0.1801, 0.6797], ["Hf", 0.4822, 0.5361, 0.8558], ["O", 0.4663, 0.703, 0.91], ["Hf", 0.6379, 0.1704, 0.9261], ["O", 0.069, 0.2681, 0.8452], ["O", 0.8282, 0.1624, 0.9618], ["Hf", 0.5561, 0.8401, 0.8704], ["O", 0.164, 0.8347, 0.6528], ["O", 0.7042, 0.5208, 0.8959], ["La", 0.163, 0.4534, 0.7407], ["Hf", 0.1537, 0.2102, 0.81], ["N", 0.8342, 0.1663, 0.6542], ["Hf", 0.9945, 0.3417, 0.9338], ["O", 0.8236, 0.4999, 0.7053], ["Hf", 0.524, 0.4231, 0.7949], ["Hf", 0.4594, 0.6544, 0.677], ["O", 0.0457, 0.2531, 0.7797], ["Hf", 0.8279, 0.8339, 0.6789], ["O", 0.3137, 0.006, 0.7204], ["O", 0.6721, 0.3386, 0.6518], ["Hf", 0.6495, 0.9988, 0.684], ["O", 0.2049, 0.8488, 0.9652], ["Hf", 0.7111, 0.3721, 0.8669], ["Hf", 0.3776, 0.7108, 0.8081], ["O", 0.3846, 0.0942, 0.8284], ["Hf", 0.1983, 0.0159, 0.6814], ["O", 0.4996, 0.5006, 0.6515], ["O", 0.4816, 0.4837, 0.9622], ["Hf", 0.907, 0.6576, 0.7463], ["O", 0.9924, 0.6733, 0.9074], ["La", 0.9333, 0.3748, 0.8085], ["Hf", 0.5532, 0.092, 0.805], ["Hf", 0.6371, 0.4719, 0.6801], ["O", 0.3447, 0.688, 0.7601], ["O", 0.9809, 0.4909, 0.9624], ["Hf", 0.4263, 0.8402, 0.9346], ["N", 0.6571, 0.8307, 0.6545], ["O", 0.9062, 0.5129, 0.8503], ["O", 0.8135, 0.7791, 0.7558], ["O", 0.5128, 0.0005, 0.6523], ["O", 0.8455, 0.6712, 0.9629], ["O", 0.6895, 0.1875, 0.7089], ["Hf", 0.8458, 0.332, 0.6781], ["O", 0.5079, 0.0231, 0.963], ["N", 0.3198, 0.8765, 0.9005], ["N", 0.1594, 0.4457, 0.9057], ["O", 0.6934, 0.5079, 0.7652], ["La", 0.1503, 0.6287, 0.8721], ["La", 0.5568, 0.668, 0.7463], ["O", 0.3489, 0.3495, 0.8266], ["Hf", 0.1546, 0.2668, 0.8844], ["O", 0.511, 0.2348, 0.7744], ["N", 0.9947, 0.5012, 0.6526], ["O", 0.1619, 0.8471, 0.8473], ["O", 0.3762, 0.4084, 0.892], ["Hf", 0.6967, 0.3123, 0.7453], ["O", 0.1668, 0.3468, 0.9623], ["O", 0.5395, 0.9178, 0.828], ["N", 0.8301, 0.6549, 0.6548], ["Hf", 0.3314, 0.0315, 0.8721], ["O", 0.9029, 0.4583, 0.7601], ["Hf", 0.812, 0.9742, 0.9316], ["O", 0.1631, 0.323, 0.6505], ["O", 0.3311, 0.1537, 0.6521], ["O", 0.9826, 0.1622, 0.9126], ["N", 0.8369, 0.9998, 0.7047], ["O", 0.6254, 0.464, 0.8366], ["La", 0.093, 0.9006, 0.9288], ["O", 0.9852, 0.999, 0.9632], ["O", 0.5315, 0.1911, 0.8905], ["O", 0.5064, 0.6139, 0.801], ["Hf", 0.8228, 0.5271, 0.9307], ["O", 0.3712, 0.3902, 0.7624], ["N", 0.6601, 0.7402, 0.8602], ["Hf", 0.265, 0.8221, 0.7445], ["O", 0.6992, 0.2322, 0.8344], ["O", 0.6517, 0.6494, 0.7001], ["Hf", 0.015, 0.6631, 0.6777], ["O", 0.0478, 0.9991, 0.8209], ["O", 0.9902, 0.8175, 0.7064], ["Hf", 0.3537, 0.5171, 0.9328], ["O", 0.8754, 0.8648, 0.9072], ["N", 0.0139, 0.9983, 0.6551], ["O", 0.6647, 0.8456, 0.9631], ["N", 0.3308, 0.6591, 0.9611], ["O", 0.5348, 0.3318, 0.7155], ["N", 0.1694, 0.1587, 0.7105], ["Hf", 0.1872, 0.9322, 0.8052], ["N", 0.8217, 0.3432, 0.9095], ["O", 0.3665, 0.9115, 0.7862], ["N", 0.0887, 0.7912, 0.7696]]}, "definitions": "The barrier for holes is the channel's valence edge less the insulator's, and that for electrons is the insulator's conduction edge less the channel's. By our own rule, the glass's valence edge passes over one filled level for every 20 anions, which in oxides usually puts it 0.2 to 0.7 eV under the highest, and with nitrogen can put it further. Its conduction edge passes over up to as many empty levels that are spread over fewer than ten atoms.", "run_times": ["r²SCAN and HSE06 on the channel's crystal (8 atoms): 8 s on 16 vCPUs (Intel Xeon).", "melt, quench and vibrations of the glass with PET-MAD, 6 runs (98 atoms): 1,783 to 2,175 s each on 4 vCPUs (AMD EPYC).", "r²SCAN relaxation of the glass in the DFT code, 6 runs (98 atoms): 280 to 659 s each on 16 vCPUs (AMD EPYC, Intel Xeon).", "levels of the glass in the DFT code, once with HSE06 and twice with dielectric-dependent PBE0, 6 runs (98 atoms): 668 to 1,405 s each on 16 vCPUs (AMD EPYC, Intel Xeon).", "melt and quench of the insulator on the channel with PET-MAD, 10 runs (274 atoms): 1,277 to 2,899 s each on 16 vCPUs (AMD EPYC).", "r²SCAN relaxation of the stack in the DFT code, 10 runs (370 atoms): 274 to 670 s each on 16 vCPUs (AMD EPYC, Intel Xeon)."]}